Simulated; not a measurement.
{"formula": "K2NdHoTe4", "space_group": "P2/m", "property": "relaxed structure and formation energy", "method": {"name": "r²SCAN+rVV10", "program": "our DFT code"}, "notes": ["A learned potential took the relaxation's first steps, and DFT finished it. No distortion of lower symmetry was looked for, except any that an order of spins or orbitals brings, so the crystal may be unstable against one.", "The values with spin–orbit coupling rest on a further run, with no atom moved. All the others leave it out. In our tests on six compounds, our DFT code and VASP differed by 0.01 eV per atom on average in the coupling's effect on the formation energy.", "The hull is built from a list of measured and predicted phases of these elements, in the same method. Most of those were relaxed by a learned potential and then loosely by DFT, which in a few left the potential's cell as it was.", "A label such as K1 counts that element's sites, in the structure's order.", "The formation energy is relative to bcc K, double hcp Nd, hcp Ho (taken without spin, though weak 5d moments would lower that metal by about 20 meV per atom in r²SCAN with 4f frozen) and trigonal Te.", "Our list of phases has no other structure of this formula, so none was compared.", "Nd and Ho are calculated as trivalent, with their 4f electrons held in the core, so those moments and levels are left out. Their PAW files are pslibrary's, regenerated with an added f projector that was set by agreement with VASP.", "Holding 4f in the core leaves false steps in formation energy from one lanthanide to the next. The energy above the hull mostly cancels these steps. A frozen 4f shell overstates the lanthanides' contraction. In our r²SCAN tests against measured cells, insulators' volumes were typically 2% too large with Pr or Nd and 1 to 2% too small with Dy to Tm, against 0.5% too large with Y, La or Lu.", "The gap in r²SCAN+rVV10 is typically 20 to 30% too narrow, by our tests.", "With spin–orbit coupling a gap in r²SCAN+rVV10 is usually too narrow, so it needn't be nearer the real one than the gap without.", "Its values with spin–orbit coupling are our DFT code's without it, plus the changes that VASP finds in r²SCAN, since our DFT code can't add it with our PAW files that hold 4f electrons in the core."], "structure": {"cell": {"a": 7.815, "b": 4.508, "c": 8.515, "beta": 107.79}, "sites": [["K", "1a", 0, 0, 0], ["K", "1e", 0.5, 0.5, 0], ["Nd", "1f", 0, 0.5, 0.5], ["Ho", "1g", 0.5, 0, 0.5], ["Te", "2m", 0.2468, 0, 0.7164], ["Te", "2n", 0.2703, 0.5, 0.2878]], "relaxed_in": "r²SCAN+rVV10", "before_relaxation": {"source": "a calculated one from the Alexandria database", "space_group": "P2/m", "cell": {"a": 7.884, "b": 4.55, "c": 8.659, "beta": 107.64}, "sites": [["K", "1a", 0, 0, 0], ["K", "1e", 0.5, 0.5, 0], ["Nd", "1f", 0, 0.5, 0.5], ["Ho", "1g", 0.5, 0, 0.5], ["Te", "2m", 0.2452, 0, 0.713], ["Te", "2n", 0.2712, 0.5, 0.2909]]}}, "values": {"formation_energy_eV_per_atom": -1.657, "energy_above_hull_meV_per_atom": 4, "band_gap_eV": 1.5, "gap_is_direct": true, "least_direct_gap_eV": 1.5, "density_g_per_cm3": 5.22, "volume_Å3_per_atom": 35.7, "magnetic_order_without_4f_moments": "none", "formation_energy_with_spin_orbit_eV_per_atom": -1.643, "band_gap_with_spin_orbit_eV": 1.2, "least_direct_gap_with_spin_orbit_eV": 1.2, "dimensions_of_bonding": 3, "is_polar": false, "nearest_neighbours_Å": {"Ho–Te": 3.09, "Nd–Te": 3.17, "K–Te": 3.45}, "neighbours": {"K1": "6 Te at 3.52 Å [KTe₆ octahedron, angles 80 to 100°]", "K2": "6 Te at 3.45 Å [KTe₆ octahedron, angles 79 to 101°]", "Nd": "6 Te at 3.17 Å [NdTe₆ octahedron, angles 86 to 94°]", "Ho": "6 Te (2 at 3.09 and 4 at 3.10 Å) [HoTe₆ octahedron, angles 87 to 93°]", "Te1": "1 Ho at 3.09 Å, 2 Nd at 3.17 Å and 3 K (2 at 3.45 and 1 at 3.52 Å)", "Te2": "2 Ho at 3.10 Å, 1 Nd at 3.17 Å and 3 K (1 at 3.45 and 2 at 3.52 Å)"}, "lowest_mixture_of_other_formulas": [{"formula": "KHoTe2", "space_group": "R-3m", "share_of_atoms": 0.5, "formation_energy_eV_per_atom": -1.648, "structure_is_by_analogy": true}, {"formula": "KNdTe2", "space_group": "R-3m", "share_of_atoms": 0.5, "formation_energy_eV_per_atom": -1.675, "structure_is_from": "the Materials Project"}], "energy_above_that_mixture_meV_per_atom": 4}, "notes_on_the_results": {"notes": ["Through its 6 Te, Nd shares edges with 2 Nd and 4 Ho. Through its 6 Te, Ho shares edges with 4 Nd and 2 Ho. That count leaves out K.", "No moments survive from a start with parallel spins.", "The band gap is direct, at Γ. The conduction bands are as low at the zone-boundary point k = (0.5, 0.5, −0.5), to within 0.01 eV. Here k is in the reciprocal axes of the conventional cell.", "In VASP's r²SCAN, the gap with spin–orbit coupling is 1.24 eV, against 1.53 eV without it. Its band edges weren't searched for again with spin–orbit coupling, so its gap with that may be too wide."], "on_the_method": {"known_error": "On compounds with a large volume per atom in our tests, it missed measured formation enthalpies by 0.06 eV per atom and volumes by 1.7% on average. Its competing phases and elements may have used any of our builds. Put on one zero, their energies agreed within 0.13 meV per atom in nine of ten, but about one magnetic run in fifty ended in another state."}}, "run_times": {"relaxation_and_ground_state": ["The learned potential PET-OMat, first guess at the structure, which DFT may not use (8 atoms): 9 s on 4 vCPUs (Intel Xeon).", "Our DFT code, r²SCAN+rVV10 single point (8 atoms, 32 k-points, spin-polarised): 24 s on 4 vCPUs (Intel Xeon).", "Our DFT code, r²SCAN+rVV10 relaxation (8 atoms, 32 k-points, 6 steps): 35 s on 4 vCPUs (Intel Xeon).", "Our DFT code, r²SCAN+rVV10 relaxation (8 atoms, 140 k-points, 3 steps): 11 s on 16 vCPUs (Intel Xeon).", "Our DFT code, r²SCAN+rVV10 single point with band energies (8 atoms, 32 k-points, bands at 96 k-points): 12 s on 16 vCPUs (Intel Xeon).", "Our DFT code, r²SCAN+rVV10 single point with band energies (8 atoms, 32 k-points, bands at 21 k-points): 19 s on 4 vCPUs (Intel Xeon)."]}}